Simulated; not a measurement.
{"formula": "Cs2CuMoS4", "space_group": "Fddd", "property": "magnetic ground state among collinear orders", "method": {"name": "r²SCAN+rVV10", "program": "dft", "known_error": "On insulators without a U in our tests, it told rightly whether a magnet has a net moment or is an antiferromagnet in 124 of 135, missed measured ordered moments by 0.4 μB on average, and gave an order to 9 of 22 that really have none. Its competing phases and elements may have used any of our builds. Put on one zero, their energies agreed within 0.13 meV per atom in nine of ten, but about one magnetic run in fifty ended in another state."}, "notes": ["The moments are spins alone, and a site's is that within a sphere whose radius is about 0.4 of its atom's shortest bond."], "caution": "Some of these results are doubtful; see the notes after them.", "values": {"magnetic_order": "antiferromagnetic", "kind_of_order_is_decided_in_this_method": true, "net_moment_μB_per_formula_unit": 0.0, "site_moments_μB": {"Mo": [0.55, -0.55]}, "list_of_orders": [{"order": "the ground state's order (spins opposed in all of the Mo–Mo pairs at 5.51 Å and 3/4 at 7.15 Å)", "energy_meV_per_magnetic_atom": -9.1}, {"order": "spins opposed in all of the Mo–Mo pairs at 5.51 Å and 1/4 at 7.15 Å", "energy_meV_per_magnetic_atom": -7.6}, {"order": "parallel spins", "energy_meV_per_magnetic_atom": 0}, {"order": "spins opposed in none of the Mo–Mo pairs at 5.51 Å and half at 7.15 Å", "energy_meV_per_magnetic_atom": 1.6}]}, "structure": {"origin_choice": 2, "cell": {"a": 5.512, "b": 14.066, "c": 24.296}, "sites": [["Cs", "16g", 0.125, 0.125, 0.4467], ["Cu", "8a", 0.125, 0.125, 0.125], ["Mo", "8b", 0.125, 0.125, 0.625], ["S", "32h", 0.1188, 0.2829, 0.9272]], "relaxed_in": "r²SCAN+rVV10", "starting_structure": "a calculated one, made by putting other elements into a structure from the Materials Project or the Crystallography Open Database and relaxing it with the learned potential PET-OMat"}, "ground_state": {"method": "r²SCAN+rVV10", "program": "dft", "energy_above_hull_meV_per_atom": 11}, "notes_on_the_results": {"notes": ["By their coarse meshes of k-points, the list's energies can be several meV off.", "Spins are opposed in all of the Mo–Mo pairs at 5.51 Å and in 3/4 at 7.15 Å. The spins form (111) layers 1.3 to 3.8 Å apart, two up and two down.", "This is the lowest state found from six collinear starts. The list's distances and energies, per Mo, are from rougher runs with fewer k-points, on the structure relaxed from parallel spins. With the full k-points, and relaxed only where that promised a gain, this state lies 9.1 meV per Mo below parallel spins. Relaxing this order promised next to no gain, so its structure is the one to which the parallel start relaxed. The list leaves out further states, from +1.9 up.", "Calculated moments can open a gap as narrow as this crystal's in one that is really a metal, as r²SCAN's do in TaSe₂, though a real gap may also be wider."]}}